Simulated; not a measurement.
{"material": "amorphous SiO₂/largely crystalline HfO₂ with an oxide layer of 75% Zr and 25% Ge", "family": "dipole layers between amorphous silica and largely crystalline hafnia", "design": {"dopant": "Zr", "codopant": "Ge", "share": 25}, "added_cations_1e14_per_cm2": {"Ge": 1.81, "Zr": 5.44}, "method": "Learned potentials made this structure. NEP89 quenched the two films, and PET-MAD relaxed them, and then, with every mass set to 25 u, melted the middle of the stack at 5000 K, held it at 3200 K for 4.5 ps, cooled it to 1400 K in 9 ps and then to 100 K, and relaxed it. r²SCAN at 500 eV (PAW, Γ point, dipole correction) then relaxed it for up to 12 steps, towards 0.12 eV/Å. Atoms tagged 0 stayed where the potentials put them, and those tagged 2 moved as one body. The undoped stacks' and crystalline oxides' values were calculated beforehand in the DFT code, with the same PAW files. A threshold shift is the vacuum step of a blank, which is the same stack with a layer of HfO₂, less this stack's.", "check_against_measurements": "This method missed its check: for six elements, differences between mean shifts were 0.32 V off, where 0.25 was allowed and predicting no change gives 0.44. That supports a large change's direction, and not its size. The other quantities are unchecked. No measured shift was compared for Ge. No measured shift was compared for Zr.", "limits": "There is no silicon channel, gate metal or fixed charge, and the layer was put at the interface by hand. The potentials have no explicit long-range electrostatics. PET-MAD's energies favour large dipoles more than r²SCAN's do, so it probably exaggerates differences between layers. The slab's free faces can set its gap. The melt's height is fixed by an assumed volume for each oxide, which the added thickness mostly repeats.", "note": "This is one small glass. Its step scatters from glass to glass by 0.6 to 1.2 V, depending on the layer, so only the mean of many is a prediction. A state's shares are as the DFT code divides it among the atoms, and another division would give other shares.", "zero_of_the_shifts": "The blank only adds HfO₂ to HfO₂, which should shift nothing, yet its vacuum step lies 0.26 ± 0.05 V from that of the stack with no layer, for an unknown cause. So the zero of these shifts is unsure by about that much, and those from the blank were mostly more negative than the measured ones. This layer's mean shift is negative from the blank and positive from the stack with no layer, so the calculation doesn't show which way it moves a threshold.", "threshold_shift_of_all_cells_V": {"mean": -0.097, "standard_error": 0.07, "cells": 127, "mean_from_the_stack_with_no_layer": 0.168}, "r2SCAN": {"vacuum_step_hafnia_less_silica_eV": -1.941, "slab_gap_eV": 3.977, "highest_filled_state_shares": {"Si": 0.04, "O": 0.96, "Hf": 0.0, "Zr": 0.0, "Ge": 0.0}, "lowest_empty_state_shares": {"Si": 0.0, "O": 0.35, "Hf": 0.13, "Zr": 0.5, "Ge": 0.01}, "threshold_shift_V": 0.468, "largest_force_left_eV_per_angstrom": 0.079, "dopants": {"Ge": {"effective_coordination_number": 3.96, "oxygen_bond_angstrom": 1.75, "share_of_its_oxygens_on_Si": 0.5, "share_of_its_oxygens_on_Hf": 0.25}, "Zr": {"effective_coordination_number": 5.25, "oxygen_bond_angstrom": 2.073, "share_of_its_oxygens_on_Si": 0.29, "share_of_its_oxygens_on_Hf": 0.68}}, "Si_O_Si_bridges": 41, "oxygens_on_one_Si": 14, "O_O_bonds": 0}, "structure_from_the_learned_potentials": {"cell_angstrom": [10.5, 10.5, 29.0], "elements": "Si Si O O O O O Si O O Si O O O Si O O O Si O O Si Si O O O O Si O O O O Si O Si O Si O Si O O O O O Si O Si Si Si O O Si Si O O O O O O Si O O O O O Si O Si Si O Si O O O O Hf O Hf Hf Hf O O O O O O Hf Hf Hf O O O Hf Hf Hf O O O O O Hf O O O O Hf Hf O O Hf O Hf O O O Hf Hf O O O Hf Hf O O Hf O Hf Hf O Hf O Hf O O O O O O O O O O O O O Zr O O O O O O O Zr O O Zr Zr O O Zr O Ge Zr O Ge O O", "tags": "000111010100000011001001000110110001111011011111100000000101101100010110222122122112112112122112112122221111222212121212121111222122111111112222111111111111111111111111", "positions_angstrom": [[7.484, 8.54, 6.145], [7.099, 0.85, 6.134], [1.597, 6.34, 5.803], [6.271, 1.511, 11.602], [5.964, 5.365, 12.347], [7.863, 9.854, 11.672], [4.735, 9.194, 8.812], [1.376, 8.958, 11.502], [6.748, 2.186, 5.268], [9.221, 1.532, 13.426], [2.865, 2.581, 6.27], [6.34, 3.605, 7.378], [8.898, 7.745, 6.192], [1.711, 3.65, 5.834], [1.023, 4.974, 6.445], [5.766, 0.5, 7.034], [3.043, 5.782, 12.416], [4.424, 6.087, 10.296], [5.43, 6.338, 5.909], [4.28, 2.982, 5.63], [8.631, 6.33, 12.375], [6.027, 9.98, 8.284], [9.657, 0.68, 7.964], [7.969, 3.967, 14.273], [5.428, 6.012, 7.524], [2.886, 7.628, 7.76], [1.308, 4.886, 8.047], [3.073, 5.394, 10.82], [1.933, 6.263, 10.059], [9.919, 5.189, 6.253], [6.846, 0.278, 9.445], [0.391, 5.385, 12.932], [6.574, 5.019, 8.161], [10.076, 2.051, 8.758], [5.82, 3.424, 5.837], [1.476, 1.686, 10.245], [7.523, 0.737, 10.867], [3.761, 1.093, 12.81], [0.289, 5.358, 14.546], [6.456, 7.503, 5.479], [4.035, 1.36, 10.18], [10.103, 5.473, 10.339], [7.07, 8.876, 7.693], [2.381, 8.876, 12.82], [5.93, 5.953, 10.833], [6.601, 4.92, 9.767], [10.113, 6.247, 11.774], [4.772, 0.816, 11.564], [10.101, 0.166, 13.391], [3.097, 2.569, 7.87], [2.08, 8.963, 5.674], [1.762, 10.338, 6.504], [2.645, 7.499, 6.155], [8.332, 1.097, 7.154], [2.472, 10.2, 7.948], [7.482, 9.965, 5.334], [10.321, 6.966, 8.204], [2.308, 8.97, 10.156], [4.007, 6.961, 5.466], [0.654, 5.898, 9.146], [0.427, 10.348, 11.908], [2.395, 1.121, 5.75], [9.964, 10.27, 9.325], [3.002, 3.828, 10.332], [0.201, 0.15, 6.834], [9.241, 6.435, 7.082], [7.943, 5.784, 7.774], [10.386, 1.212, 10.123], [3.154, 8.936, 8.682], [0.322, 7.722, 11.616], [2.857, 2.363, 9.572], [5.884, 4.93, 5.181], [5.685, 4.118, 21.802], [5.687, 7.618, 21.796], [8.212, 0.625, 21.996], [0.898, 7.672, 19.573], [8.21, 7.623, 21.993], [4.428, 0.618, 23.38], [5.396, 0.28, 19.69], [9.678, 4.12, 23.392], [2.958, 7.615, 21.987], [9.745, 6.527, 15.095], [4.01, 5.378, 19.615], [0.438, 0.631, 21.798], [1.472, 2.336, 20.124], [1.532, 5.854, 20.223], [4.43, 4.116, 23.385], [8.258, 8.339, 15.228], [0.678, 7.548, 16.492], [5.718, 2.37, 23.759], [6.854, 7.997, 13.585], [0.434, 4.118, 21.808], [9.678, 7.621, 23.38], [5.446, 4.014, 19.729], [0.563, 0.462, 19.613], [3.279, 2.364, 23.814], [7.047, 9.58, 20.062], [9.335, 9.37, 13.916], [0.47, 9.373, 23.742], [1.786, 3.432, 17.619], [1.847, 9.369, 22.275], [0.436, 7.617, 21.798], [2.962, 0.621, 21.989], [3.28, 9.366, 23.8], [6.776, 0.791, 18.095], [5.813, 0.673, 16.253], [3.282, 1.902, 17.724], [9.981, 9.093, 19.34], [8.529, 5.876, 23.813], [9.682, 0.622, 23.383], [5.689, 0.628, 21.8], [1.842, 2.368, 22.288], [2.23, 8.019, 17.913], [5.718, 9.369, 23.747], [1.646, 6.111, 15.139], [7.094, 5.871, 22.285], [3.818, 8.566, 16.746], [8.21, 4.122, 22.005], [0.295, 3.867, 15.127], [3.28, 5.871, 23.811], [4.808, 7.191, 19.951], [7.097, 9.373, 22.284], [4.443, 9.992, 15.283], [7.184, 6.494, 15.703], [6.827, 6.24, 17.665], [6.975, 2.51, 20.156], [4.427, 7.616, 23.375], [1.842, 5.866, 22.287], [8.531, 9.372, 23.811], [0.918, 4.12, 19.35], [0.469, 5.873, 23.759], [7.094, 2.372, 22.29], [1.775, 9.434, 20.208], [4.405, 9.145, 20.009], [5.173, 7.39, 17.922], [8.043, 7.518, 18.298], [4.235, 10.47, 17.775], [6.789, 1.407, 14.735], [6.7, 4.201, 18.071], [1.314, 0.883, 17.785], [8.53, 2.371, 23.819], [5.718, 5.87, 23.752], [0.47, 2.368, 23.762], [2.959, 4.117, 22.002], [5.095, 9.683, 11.73], [8.091, 2.549, 18.45], [0.214, 6.472, 18.066], [0.765, 0.602, 14.469], [4.888, 2.362, 16.728], [6.486, 5.964, 20.016], [9.218, 0.94, 18.945], [8.939, 1.545, 10.899], [7.12, 9.437, 16.412], [2.809, 0.152, 14.271], [4.299, 7.217, 15.241], [9.019, 2.111, 16.3], [7.321, 5.731, 13.708], [8.227, 9.524, 18.369], [6.569, 7.449, 10.804], [2.613, 1.649, 15.665], [0.707, 2.181, 16.147], [2.17, 8.721, 15.427], [8.25, 2.304, 14.667], [2.926, 7.125, 13.918], [9.581, 3.774, 18.878], [6.579, 8.729, 11.997], [9.702, 8.852, 16.596], [4.368, 2.22, 19.454]]}, "structure_after_r2SCAN": {"cell_angstrom": [10.5, 10.5, 29.0], "elements": "Si Si O O O O O Si O O Si O O O Si O O O Si O O Si Si O O O O Si O O O O Si O Si O Si O Si O O O O O Si O Si Si Si O O Si Si O O O O O O Si O O O O O Si O Si Si O Si O O O O Hf O Hf Hf Hf O O O O O O Hf Hf Hf O O O Hf Hf Hf O O O O O Hf O O O O Hf Hf O O Hf O Hf O O O Hf Hf O O O Hf Hf O O Hf O Hf Hf O Hf O Hf O O O O O O O O O O O O O Zr O O O O O O O Zr O O Zr Zr O O Zr O Ge Zr O Ge O O", "tags": "000111010100000011001001000110110001111011011111100000000101101100010110222122122112112112122112112122221111222212121212121111222122111111112222111111111111111111111111", "positions_angstrom": [[7.484, 8.54, 6.145], [7.099, 0.85, 6.134], [1.597, 6.34, 5.803], [6.32, 1.494, 11.576], [5.881, 5.36, 12.264], [7.913, 9.822, 11.613], [4.735, 9.194, 8.812], [1.427, 8.851, 11.465], [6.748, 2.186, 5.268], [9.538, 1.486, 13.331], [2.865, 2.581, 6.27], [6.34, 3.605, 7.378], [8.898, 7.745, 6.192], [1.711, 3.65, 5.834], [1.023, 4.974, 6.445], [5.766, 0.5, 7.034], [3.106, 5.65, 12.317], [4.407, 6.099, 10.179], [5.43, 6.338, 5.909], [4.28, 2.982, 5.63], [8.676, 6.261, 12.371], [6.027, 9.98, 8.284], [9.657, 0.68, 7.964], [8.084, 3.828, 14.105], [5.428, 6.012, 7.524], [2.886, 7.628, 7.76], [1.308, 4.886, 8.047], [3.092, 5.344, 10.721], [1.915, 6.227, 10.051], [9.919, 5.189, 6.253], [6.864, 0.277, 9.427], [0.458, 5.237, 12.798], [6.574, 5.019, 8.161], [10.076, 2.051, 8.758], [5.82, 3.424, 5.837], [1.504, 1.653, 10.223], [7.568, 0.715, 10.841], [3.821, 1.06, 12.73], [0.478, 5.209, 14.411], [6.456, 7.503, 5.479], [4.08, 1.326, 10.122], [10.077, 5.422, 10.285], [7.07, 8.876, 7.693], [2.478, 8.735, 12.731], [5.898, 5.96, 10.758], [6.595, 4.89, 9.758], [10.143, 6.165, 11.729], [4.833, 0.788, 11.496], [10.291, 0.057, 13.325], [3.097, 2.569, 7.87], [2.08, 8.963, 5.674], [1.762, 10.338, 6.504], [2.645, 7.499, 6.155], [8.332, 1.097, 7.154], [2.472, 10.2, 7.948], [7.482, 9.965, 5.334], [10.321, 6.966, 8.204], [2.328, 8.909, 10.121], [4.007, 6.961, 5.466], [0.64, 5.884, 9.129], [0.552, 10.259, 11.845], [2.395, 1.121, 5.75], [9.971, 10.261, 9.311], [3.035, 3.784, 10.269], [0.201, 0.15, 6.834], [9.241, 6.435, 7.082], [7.943, 5.784, 7.774], [10.413, 1.198, 10.1], [3.154, 8.936, 8.682], [0.341, 7.646, 11.594], [2.882, 2.32, 9.54], [5.884, 4.93, 5.181], [6.107, 3.818, 21.533], [6.11, 7.319, 21.526], [8.635, 0.325, 21.727], [1.247, 7.392, 19.332], [8.632, 7.323, 21.724], [4.851, 0.318, 23.11], [5.765, 0.005, 19.45], [10.1, 3.821, 23.122], [3.381, 7.315, 21.717], [9.983, 6.4, 15.0], [4.398, 5.068, 19.377], [0.86, 0.331, 21.529], [1.902, 2.025, 19.868], [1.934, 5.578, 19.961], [4.852, 3.816, 23.116], [8.482, 8.123, 15.031], [0.938, 7.408, 16.298], [6.141, 2.07, 23.49], [6.943, 7.92, 13.498], [0.856, 3.819, 21.539], [10.101, 7.322, 23.111], [5.83, 3.707, 19.475], [0.903, 0.16, 19.368], [3.701, 2.064, 23.545], [7.418, 9.291, 19.815], [9.463, 9.275, 13.765], [0.892, 9.073, 23.473], [2.121, 3.204, 17.428], [2.269, 9.069, 22.006], [0.858, 7.317, 21.529], [3.385, 0.322, 21.72], [3.702, 9.066, 23.531], [7.112, 0.554, 17.863], [6.101, 0.441, 16.038], [3.588, 1.65, 17.55], [10.33, 8.829, 19.12], [8.951, 5.577, 23.544], [10.104, 0.322, 23.114], [6.111, 0.329, 21.531], [2.265, 2.069, 22.019], [2.57, 7.739, 17.706], [6.14, 9.07, 23.478], [1.86, 5.958, 14.953], [7.517, 5.571, 22.016], [4.146, 8.326, 16.57], [8.632, 3.822, 21.736], [0.499, 3.72, 14.997], [3.702, 5.571, 23.542], [5.154, 6.908, 19.724], [7.519, 9.073, 22.014], [4.695, 9.804, 15.079], [7.386, 6.292, 15.512], [7.154, 5.976, 17.482], [7.359, 2.224, 19.915], [4.849, 7.316, 23.106], [2.264, 5.566, 22.018], [8.953, 9.072, 23.542], [1.293, 3.826, 19.181], [0.891, 5.573, 23.49], [7.517, 2.072, 22.021], [2.15, 9.153, 19.944], [4.779, 8.863, 19.784], [5.5, 7.126, 17.717], [8.387, 7.271, 18.003], [4.553, 10.228, 17.581], [7.087, 1.194, 14.544], [7.08, 3.911, 17.82], [1.632, 0.628, 17.553], [8.953, 2.071, 23.55], [6.14, 5.57, 23.482], [0.893, 2.068, 23.493], [3.381, 3.818, 21.733], [5.154, 9.653, 11.688], [8.458, 2.294, 18.19], [0.501, 6.278, 17.835], [0.961, 0.389, 14.43], [5.172, 2.122, 16.535], [6.863, 5.683, 19.744], [9.575, 0.663, 18.673], [8.98, 1.524, 10.896], [7.338, 9.181, 16.231], [3.01, -0.026, 14.161], [4.565, 6.986, 15.073], [9.257, 1.979, 16.13], [7.307, 5.565, 13.582], [8.577, 9.29, 18.109], [6.58, 7.43, 10.736], [2.875, 1.509, 15.492], [0.99, 2.022, 15.997], [2.461, 8.544, 15.29], [8.477, 2.199, 14.513], [3.155, 6.986, 13.778], [9.971, 3.478, 18.671], [6.641, 8.694, 11.946], [9.955, 8.722, 16.381], [4.738, 1.942, 19.256]]}, "run_times": ["melt and quench of 2 cells with the learned potential PET-MAD, 64 runs (168 atoms): 2,061 to 4,903 s each on 4 vCPUs (AMD EPYC, Intel Xeon).", "r²SCAN relaxation, 128 runs (168 atoms): 101 to 600 s each on 16 vCPUs (AMD EPYC, Intel Xeon).", "HSE06 single point, 4 runs (168 atoms): 434 to 776 s each on 16 vCPUs (AMD EPYC, Intel Xeon)."]}